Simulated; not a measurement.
{"material": "amorphous In₂O₃", "defect": "Mg in place of In", "method": "These results are calculated by density functional theory, in the hybrid HSE06 unless a key names another functional. The film is modelled by 6 periodic cells, with no surface, which were chosen from 8 for a low energy and a wide gap. First the learned potential PET-MAD-S 1.6 quenched them from the melt at about 60 K/ps, with springs to keep hot anions from pairing. r²SCAN then aged each by keeping whichever of over 100 local disturbances lowered it, and r²SCAN+rVV10 relaxed it to zero stress. Plain r²SCAN then relaxed its atoms once more. Each site is a random In atom of a cell. The film only relaxes about the defect, and isn't melted or annealed with it, so an impurity that was there during growth may be bonded otherwise. Our plane-wave PAW DFT code relaxed each charge at fixed volume and spin, first in r²SCAN (500 eV) from distorted starts and from the neighbouring charges' structures, and then in HSE06 (450 eV) from the best of those, at the k-point (¼, ¼, ¼), with Γ too for the band edges. Spin–orbit coupling and zero-point motion are left out. Charged cells have Kumagai and Oba's correction, and vertical levels that of Gake et al., both in our own code, with the film's dielectric constants from perturbation theory in r²SCAN, at Γ in one to three of its cells.", "known_error": "In our tests, mostly on vacancies, H and main-group guests in oxides and nitrides, a site's thermodynamic level in HSE06 moved by 0.05 eV in VASP at the same structures (root mean square), by 0.2 in a cell four times as large, and by 0.2 with 60% more starts, which moved a mean of six sites by 0.1. Most hardly moved, and a few by 1 eV or more. Those starts moved HSE06's vertical levels by 0.4 eV, and formation energies in both HSE06 and r²SCAN by 0.2, apart from two sites in Si₃N₄. Where we compared them, HSE06's gaps of such cells lay from about 1.5 eV under measured ones (SiO₂ and AlN) to about 1 over (Nb₂O₅), so whether a level near an edge is in a real film's gap isn't settled.", "check_against_measurements": "In HSE06, eleven vertical levels in amorphous oxides were 0.9 eV from measured absorption, photoemission and detrapping energies (root mean square), which misses our bar of 0.6, though an absorption also has the attraction that these leave out. The error in a change was 1.2 eV, against 2.1 for predicting none. HSE06's thermodynamic levels in two silicate glasses failed against redox potentials in melts: under 80% of pairs were in order, and changes were worse than predicting none. A melt compensates each charge and these cells don't, and the errors follow the defect's charge, by about 1 eV for each unit.", "definitions": "A level is the Fermi level at which two relaxed charges are equal in energy, whatever barrier lies between them. A vertical level keeps the atoms of its first charge, and has no attraction between electron and hole. Each method's edges are its own highest filled and lowest empty levels of the same cell with nothing added. They can be tail states, and they and the film's own traps can lie on the miscoordinated atoms that a fast quench leaves. U is the level at which a charge gains an electron less that at which it loses one. It is given only at sites where every carrier is on or beside the defect, and the spin on the Mg changes in both steps with no bond between anions made or broken, so its mean needn't be the difference of the mean levels. A carrier counts as spread if under about half of it lies in a sphere of 15 atoms' volume. So small a cell can't hold a shallow, hydrogen-like state. A state with no unpaired electron is spin-restricted. Each method has its own state of each charge, which is the lowest that it found, except that one with a spread carrier has to be 0.7 eV lower to count, and one with a carrier trapped elsewhere 0.5 eV. Charges that weren't tried can be lower, as the film itself can trap further carriers. A bond is any contact within 0.45 Å of the covalent radii's sum that no third atom bridges at over 80°. Formation energies have the Fermi level at the method's own valence edge, and exchange atoms with hcp Mg and tetragonal In. They leave out what the glass itself gained, where undoing the defect shows a gain. If the Mg held all the change, its formal valence would be the charge plus 3. An atom's spin or share is that in its Voronoi cell.", "charges_tried": ["0", "−1"], "site": "4 of 6", "place_angstrom": [1.51, 9.59, 7.67], "bonds_of_the_In_that_was_there_in_r2scan": "O at 2.08, O at 2.13, O at 2.16, O at 2.22, O at 2.24 Å", "the_host_cells_atoms_by_number_of_bonds_in_r2scan": {"In": {"5": 16, "6": 25, "7": 1}, "O": {"3": 15, "4": 48}}, "structure_before_relaxing_made_from_the_r2scan_host": {"lattice_angstrom": [[11.065, -0.025, -0.082], [-0.024, 11.405, -0.085], [-0.082, -0.088, 11.053]], "positions_angstrom": {"In1": [8.84, 1.53, 5.08], "In2": [5.05, 3.74, 8.71], "In3": [10.46, 8.5, 9.75], "In4": [7.04, 4.01, 0.15], "In5": [0.55, 2.25, 2.66], "In6": [8.77, 4.31, 2.78], "In7": [9.03, 1.55, -0.04], "In8": [5.13, 9.48, 7.34], "In9": [0.95, 8.67, 1.76], "In10": [2.78, 7.56, 5.02], "In11": [10.3, 5.1, -0.12], "In12": [3.5, 0.3, 2.47], "In13": [4.04, 6.33, 2.35], "In14": [6.45, 11.08, 4.79], "In15": [0.79, 10.84, 4.86], "In16": [10.57, 0.5, 8.07], "In17": [8.68, 9.42, 6.64], "In18": [0.68, 5.56, 2.95], "In19": [6.05, 3.69, 5.42], "In20": [9.14, 5.66, 5.47], "In21": [1.12, 0.3, 11.08], "In22": [3.44, 1.23, 5.98], "In23": [7.94, 6.73, 8.48], "In24": [7.13, 9.77, 10.16], "In25": [9.36, 10.49, 2.14], "In26": [3.61, 3.4, 1.03], "In27": [8.83, 3.24, 8.22], "In28": [0.26, 3.2, 5.63], "In29": [6.09, 9.17, 1.9], "In30": [4.16, 6.69, 7.74], "In31": [2.34, 1.89, 8.66], "In32": [6.37, 7.32, 4.93], "In33": [6.74, 1.19, 2.37], "In34": [3.03, 4.42, 5.59], "In35": [4.85, 0.81, 10.42], "In36": [8.91, 7.4, 1.44], "In37": [6.61, 1.07, 7.85], "In38": [2.28, 6.29, -0.33], "In39": [5.52, 6.6, 10.56], "In40": [0.46, 5.95, 7.73], "In41": [3.27, 9.35, 10.58], "O42": [2.46, 5.11, 1.43], "O43": [6.79, 9.26, 5.71], "O44": [5.92, 10.83, 8.83], "O45": [1.77, 0.32, 7.19], "O46": [2.2, 1.81, 1.49], "O47": [1.46, 8.16, 10.7], "O48": [3.85, 5.66, 9.51], "O49": [8.24, 0.14, 3.56], "O50": [5.25, 4.88, 1.05], "O51": [11.07, 9.81, 3.15], "O52": [3.38, 8.84, 8.47], "O53": [11.06, 6.64, 1.18], "O54": [1.44, 3.82, 3.94], "O55": [8.21, 5.45, 1.16], "O56": [10.47, 10.43, 6.42], "O57": [7.01, 3.02, 7.22], "O58": [8.24, 7.32, 6.39], "O59": [6.63, 5.13, 9.47], "O60": [3.58, 2.87, 10.08], "O61": [9.71, 6.15, 3.46], "O62": [7.8, 11.31, 0.62], "O63": [2.48, 11.9, 4.15], "O64": [3.86, 5.81, 4.33], "O65": [0.76, 5.15, 9.63], "O66": [1.99, 7.34, 3.07], "O67": [10.56, 0.79, 1.21], "O68": [7.02, 8.07, 0.27], "O69": [0.31, 10.41, 9.38], "O70": [11.19, 5.28, 5.73], "O71": [10.65, 3.9, 1.74], "O72": [10.04, 2.18, 6.87], "O73": [2.97, 0.06, 9.98], "O74": [0.15, 7.96, 7.95], "O75": [4.93, 11.21, 6.18], "O76": [8.68, 1.02, 8.98], "O77": [7.92, 2.69, 1.58], "O78": [5.33, 7.76, 3.17], "O79": [5.12, 10.16, 11.28], "O80": [4.01, 7.57, 0.57], "O81": [4.88, 1.68, 1.44], "O82": [0.49, 1.75, 9.63], "O83": [9.27, 5.19, 7.66], "O84": [5.41, 10.93, 2.96], "O85": [4.22, 2.85, 4.88], "O86": [8.98, 3.46, 10.27], "O87": [7.91, 0.17, 6.43], "O88": [4.85, 4.81, 6.9], "O89": [4.44, 1.85, 7.85], "O90": [9.27, 6.75, 10.09], "O91": [8.03, 8.84, 2.69], "O92": [10.06, 9.13, 0.68], "O93": [2.37, 6.24, 6.73], "O94": [9.25, 3.55, 4.64], "O95": [10.9, 1.33, 4.36], "O96": [4.63, 7.86, 6.05], "O97": [5.95, 7.7, 8.6], "O98": [6.3, 2.27, 9.95], "O99": [6.77, 1.96, 4.41], "O100": [7.1, 5.35, 4.65], "O101": [8.53, 9.07, 8.74], "O102": [2.01, 3.03, 6.82], "O103": [2.29, 10.34, 1.26], "O104": [1.96, 9.29, 5.66], "Mg105": [1.51, 9.59, 7.67]}}, "gap_in_hse06_ev": 2.11, "gap_in_r2scan_ev": 1.12, "levels": [{"charges": "0/−1", "above_valence_edge_in_hse06_ev": 0.8, "below_conduction_edge_in_hse06_ev": 1.32, "above_valence_edge_in_r2scan_ev": 0.12, "notes_on_hse06": ["Here the spin changes on the atoms beside the Mg, and hardly on the Mg itself."]}], "vertical_levels": [{"from_charge": "0", "to_charge": "−1", "above_valence_edge_in_hse06_ev": 2.18, "below_conduction_edge_in_hse06_ev": -0.06, "notes_on_hse06": ["Here it lies within the conduction band."]}], "states_in_hse06": [{"charge": "0", "unpaired_electrons": 1, "carriers": "on or beside the defect", "lowest_of_the_charges_tried_at_fermi_levels": "below 0.80 eV", "formation_energy_in_r2scan_ev": -0.01, "bonds_of_the_added_Mg": "O at 1.96, O at 1.96, O at 2.08, O at 2.16 Å", "atoms_with_most_spin": [{"atom": "O45", "spin": 0.78, "from_the_added_atom_angstrom": 2.8, "bonds": "In at 2.23, In at 2.27, In at 2.53 Å"}, {"atom": "O102", "spin": 0.18, "from_the_added_atom_angstrom": 5.2, "bonds": "In at 2.13, In at 2.18, In at 2.20, In at 2.41 Å"}], "other_minima": [{"uncorrected_energy_over_this_in_hse06_ev": 0.09, "unpaired_electrons": 1}], "unpaired_electrons_tried_in_either_method": [1], "starts": {"HSE06": 4, "r²SCAN": 9}, "largest_force_ev_per_angstrom": 0.029, "relaxed_positions_of_atoms_that_moved_over_0.15_angstrom": {"In22": [3.57, 1.27, 5.87], "In36": [8.88, 7.45, 1.26], "O45": [1.79, 0.54, 7.0], "O61": [9.79, 6.05, 3.59], "O69": [0.44, 10.37, 9.28], "O70": [11.16, 5.12, 5.88], "O104": [1.96, 9.33, 5.82], "Mg105": [1.45, 9.29, 7.71]}}, {"charge": "−1", "unpaired_electrons": 0, "lowest_of_the_charges_tried_at_fermi_levels": "above 0.80 eV", "formation_energy_in_r2scan_ev": 0.11, "correction_included_in_hse06_ev": 0.24, "bonds_of_the_added_Mg": "O at 1.97, O at 2.05, O at 2.11, O at 2.24, O at 2.25 Å", "unpaired_electrons_tried_in_either_method": [0], "starts": {"HSE06": 1, "r²SCAN": 7}, "largest_force_ev_per_angstrom": 0.018, "relaxed_positions_of_atoms_that_moved_over_0.15_angstrom": {"In36": [8.89, 7.43, 1.28], "O70": [11.14, 5.19, 5.86], "O75": [4.79, 11.13, 6.07]}}]}